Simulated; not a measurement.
{"material": "Tl on CdSe(000-1)", "family": "semiconductors under one contact", "design": {"semiconductor": "CdSe", "face": "(000-1)", "contact": "Tl"}, "name": "Tl on CdSe(000-1)", "semiconductor": "CdSe", "semiconductor_face": "(000-1)", "contact": "Tl", "contact_structure": "hcp", "contact_space_group": "P6_3/mmc", "spin": "none, so any magnetic order is left out", "terminating_element": null, "segregated_element": null, "method": "Periodic cells of alternating semiconductor and contact, each with two interfaces and its own orientation of the contact, which takes the strain. The learned potential PET-MAD chose each cell's endings and arrangement. Our DFT code then relaxed all but the semiconductor's middle in r²SCAN (PAW, 480 eV). A barrier joins r²SCAN's Fermi level to the bulk's HSE06 band edges through the electrostatic potential in that middle, with spin–orbit coupling in the valence edge. It is the named face's, and the interface energy is the mean of that face's and the opposite one's. The interface energy is against the bulk semiconductor and the strained contact, whose strain energy is the learned potential's, at the chemical potentials given, which are in the middle of any range that is left free, and against the pure element for any added atoms. That with no reservoir has each cell at the potentials that favour it least, of those that the two crystals allow. A relaxation has settled once its forces are under 0.12 eV/Å and the next step promises under 0.03 eV, or once they are under 0.35 eV/Å and two steps have gained under 0.03 eV.", "check_against_measurements": {"summary": "The calculated electron barriers were compared with 84 published values, for cleanly laid metals and a few silicides on 16 semiconductors, and their difference between two semiconductors under one contact was 0.42 eV off (root mean square), or 0.38 eV without two partly finished cases. Diamond, SiC, GaN and ZnO were then set aside, as their barriers had been 0.6 to 1.2 eV off in separate checks of changing the contact, and on the other eleven it was 0.30 eV off, against 0.58 eV for predicting none, with barriers that were 0.16 eV too low on average, and nearly 0.4 eV on ZnS, ZnTe and CdTe. The difference between two contacts on one III–V crystal was worse than predicting none, and so was that between two nitrides or other such compounds on Si or Ge. On Ge, counting a later comparison, six of the seven contacts that were calculated under 0.35 eV measure 0.49 to 0.60. The ordered alloys, InAs, GaSb, AlSb, AlP, BP, BAs, BeTe, CdSe, the polar faces of CdS, compound contacts on any of these but Si and Ge, hole barriers, interface energies and the effect of changing the face are unchecked.", "properties": {"electron barrier": {"bar": "missed, with an error in a change of 0.42 eV, against a bar of 0.40 and 1.50 for predicting no change, once two partly finished cases are counted", "least_change_taken_as_resolved": "0.45 eV"}}, "failed": {"a barrier's change between two contacts on one III–V crystal": "an error in a change of 0.22 eV, against a bar of 0.40 and 0.17 for predicting no change", "a barrier's change between two nitrides or other such compounds on Si or Ge": "an error in a change of 0.36 eV, against a bar of 0.40 and 0.26 for predicting no change"}}, "notes": ["on this polar face the barrier is rough, as the potential's slope in the semiconductor's middle is followed in a straight line to the face", "every interface is clean and at 0 K; the search lets the outer 3 to 4 Å of each crystal mix, which for a reactive metal can take up most or all of the contact, as that may be only 11 Å thick", "the search is short and can miss the lowest arrangement, and the barriers have no image lowering or band bending", "the k-mesh is shifted to leave out the zone's centre, so states at a band's very edge aren't sampled; a negative barrier means that the Fermi level lies in the band, and its size is rough", "VASP supplied the band edges' small steps from the k-mesh to the true extrema, and the spin–orbit shift", "the search could add or remove outer atoms, so the element that meets the contact needn't be the one that usually ends this face"], "caution": "Some of these results are doubtful; see the notes after them.", "electron_barrier_eV": 0.03, "hole_barrier_eV": 1.38, "hse06_band_gap_eV": 1.41, "interface_energy_J_per_m2": -0.05, "interface_energy_with_no_reservoir_J_per_m2": 0.58, "values_are": "means over the cells", "cells_without_a_result": 0, "barrier_standard_error_eV": 0.14, "barrier_standard_error_is": "from the 0.14 eV by which such a contact's cells usually scatter", "chemical_potentials_against_the_elements_eV": {"Cd": -0.76, "Se": -0.76, "Tl": 0.0}, "cells": [{"contact_face": "(0001)", "contact_strains_percent": [6.5, 6.5], "area_angstrom2": 49.1, "formula": "Cd21Se26Tl25", "electron_barrier_eV": 0.03, "hole_barrier_eV": 1.38, "interface_energy_J_per_m2": -0.05, "rough_electron_barrier_at_the_opposite_face_eV": -0.61, "depth_of_the_deepest_atom_whose_bonding_differs_from_the_bulks_angstrom": 3.8, "k_mesh": [4, 4, 1], "largest_force_eV_per_angstrom": 0.093, "relaxation_settled": true, "thickest_mixed_layer_angstrom": 2.5, "contact_atoms": 25, "contact_atoms_over_3.6_angstrom_from_the_semiconductors": 12, "structure_from_the_learned_potential": {"lattice_angstrom": [[6.519, 3.764, 0.0], [-6.519, 3.764, 0.0], [-2.357, 1.26, 44.392]], "species": ["Tl", "Tl", "Tl", "Tl", "Tl", "Tl", "Tl", "Se", "Se", "Se", "Tl", "Tl", "Cd", "Cd", "Cd", "Se", "Se", "Se", "Cd", "Cd", "Cd", "Se", "Se", "Se", "Cd", "Cd", "Cd", "Se", "Se", "Se", "Cd", "Cd", "Cd", "Se", "Se", "Se", "Cd", "Cd", "Cd", "Se", "Se", "Se", "Cd", "Cd", "Cd", "Se", "Se", "Se", "Cd", "Cd", "Cd", "Se", "Se", "Se", "Tl", "Tl", "Tl", "Tl", "Se", "Se", "Tl", "Tl", "Tl", "Tl", "Tl", "Tl", "Tl", "Tl", "Tl", "Tl", "Tl", "Tl"], "cartesian_positions_angstrom": [[0.058, 8.124, -17.306], [2.074, 5.5, -17.187], [-3.123, 6.273, -17.105], [-1.224, 3.582, -17.409], [-0.403, 5.276, -14.403], [-1.843, 1.492, -14.378], [-4.339, 4.216, -14.381], [2.111, 3.491, -14.164], [-2.24, 3.783, -12.181], [-6.47, 3.778, -12.201], [0.527, 2.956, -11.579], [3.792, 2.971, -11.586], [-2.218, 3.723, -9.498], [-6.47, 3.721, -9.515], [2.174, 3.757, -8.904], [2.169, 1.166, -8.437], [-2.095, 1.265, -8.466], [-0.073, 5.035, -8.464], [2.173, 1.255, -5.757], [-2.173, 1.255, -5.757], [0.0, 5.018, -5.757], [-2.173, 3.764, -4.877], [0.0, 0.0, -4.877], [2.173, 3.764, -4.877], [-2.173, 3.764, -2.212], [0.0, 0.0, -2.212], [2.173, 3.764, -2.212], [2.173, 1.255, -1.332], [-2.173, 1.255, -1.332], [0.0, 5.018, -1.332], [2.173, 1.255, 1.332], [-2.173, 1.255, 1.332], [0.0, 5.018, 1.332], [-2.173, 3.764, 2.212], [0.0, 0.0, 2.212], [2.173, 3.764, 2.212], [-2.173, 3.764, 4.877], [0.0, 0.0, 4.877], [2.173, 3.764, 4.877], [2.173, 1.255, 5.757], [-2.173, 1.255, 5.757], [0.0, 5.018, 5.757], [2.189, 1.243, 8.408], [-2.171, 1.266, 8.408], [-0.011, 5.007, 8.395], [0.002, 7.517, 9.263], [2.168, 3.764, 9.264], [-2.165, 3.764, 9.339], [-0.017, 7.458, 11.881], [2.114, 3.771, 11.883], [-2.138, 3.773, 11.988], [2.139, 1.248, 12.87], [4.33, 4.978, 12.875], [0.024, 5.024, 13.036], [0.105, 2.159, 15.047], [4.11, 2.75, 15.053], [2.115, 6.223, 15.242], [-0.906, 4.468, 17.178], [-0.069, 7.377, 17.23], [2.025, 3.756, 17.227], [4.313, 3.62, 19.358], [1.021, 1.864, 19.358], [1.766, 6.004, 19.387], [-1.541, 4.132, 20.278], [-3.738, 4.838, 22.463], [1.171, 3.824, 22.267], [-0.263, 6.759, 22.235], [4.282, 5.56, 22.321], [3.698, 3.369, 24.7], [1.933, 6.151, 24.699], [0.306, 1.518, 24.723], [-1.162, 4.34, 24.642]]}, "structure_relaxed_in_r2scan": {"lattice_angstrom": [[6.519, 3.764, 0.0], [-6.519, 3.764, 0.0], [-2.52, 1.442, 44.443]], "species": ["Tl", "Tl", "Tl", "Tl", "Tl", "Tl", "Tl", "Se", "Se", "Se", "Tl", "Tl", "Cd", "Cd", "Cd", "Se", "Se", "Se", "Cd", "Cd", "Cd", "Se", "Se", "Se", "Cd", "Cd", "Cd", "Se", "Se", "Se", "Cd", "Cd", "Cd", "Se", "Se", "Se", "Cd", "Cd", "Cd", "Se", "Se", "Se", "Cd", "Cd", "Cd", "Se", "Se", "Se", "Cd", "Cd", "Cd", "Se", "Se", "Se", "Tl", "Tl", "Tl", "Tl", "Se", "Se", "Tl", "Tl", "Tl", "Tl", "Tl", "Tl", "Tl", "Tl", "Tl", "Tl", "Tl", "Tl"], "cartesian_positions_angstrom": [[0.006, 7.935, -17.397], [2.307, 5.596, -17.335], [-3.099, 6.293, -16.9], [-1.142, 3.606, -17.333], [-0.363, 5.349, -14.413], [-1.875, 1.557, -14.402], [-4.422, 4.227, -14.413], [2.109, 3.525, -14.14], [-2.257, 3.848, -12.172], [-6.516, 3.809, -12.109], [0.489, 2.975, -11.601], [3.768, 2.992, -11.6], [-2.246, 3.721, -9.504], [-6.498, 3.718, -9.459], [2.155, 3.737, -9.005], [2.158, 1.166, -8.406], [-2.137, 1.267, -8.439], [-0.083, 5.011, -8.441], [2.173, 1.255, -5.757], [-2.173, 1.255, -5.757], [0.0, 5.018, -5.757], [-2.173, 3.764, -4.877], [0.0, 0.0, -4.877], [2.173, 3.764, -4.877], [-2.173, 3.764, -2.212], [0.0, 0.0, -2.212], [2.173, 3.764, -2.212], [2.173, 1.255, -1.332], [-2.173, 1.255, -1.332], [0.0, 5.018, -1.332], [2.173, 1.255, 1.332], [-2.173, 1.255, 1.332], [0.0, 5.018, 1.332], [-2.173, 3.764, 2.212], [0.0, 0.0, 2.212], [2.173, 3.764, 2.212], [-2.173, 3.764, 4.877], [0.0, 0.0, 4.877], [2.173, 3.764, 4.877], [2.173, 1.255, 5.757], [-2.173, 1.255, 5.757], [0.0, 5.018, 5.757], [2.193, 1.243, 8.429], [-2.171, 1.268, 8.428], [-0.011, 5.003, 8.412], [0.004, 7.514, 9.243], [2.171, 3.762, 9.256], [-2.162, 3.762, 9.329], [0.011, 7.445, 11.889], [2.137, 3.76, 11.905], [-2.106, 3.773, 12.006], [2.163, 1.23, 12.837], [4.365, 4.973, 12.837], [0.054, 5.022, 13.019], [0.13, 2.144, 15.075], [4.141, 2.733, 15.065], [2.27, 6.243, 15.338], [-0.849, 4.469, 17.195], [0.018, 7.346, 17.123], [2.114, 3.741, 17.301], [4.472, 3.641, 19.344], [1.051, 1.816, 19.322], [1.769, 5.94, 19.449], [-1.791, 3.935, 20.138], [-3.786, 4.868, 22.39], [0.962, 3.812, 22.14], [-0.373, 6.749, 22.396], [4.297, 5.648, 22.496], [3.65, 3.37, 24.682], [1.809, 6.116, 24.729], [0.454, 1.714, 24.738], [-1.244, 4.358, 24.873]]}}], "notes_on_the_results": {"notes": ["in cell 1 the two interfaces together are rich in the semiconductor's anions, as the search could choose among a face's endings and add atoms; a real contact with fewer to draw on could have another barrier", "at electron barriers under 0.16 eV the Fermi level is inside r²SCAN's own conduction band, whose electrons may hold the barrier up", "in its cell the two crystals have mixed, so the interface isn't abrupt: the barrier there is that of the mixed layer found, and not of the contact's own crystal and face, and the interface energy includes the heat of that reaction, as far as this thin cell and short search let it go", "the search could add or remove atoms at the chemical potentials given, as if from a reservoir, and the interface energy includes what that gained; had the two crystals been their only source, with pure elements left over, the same cells would give 0.58 J/m², or less if those elements reacted in turn", "the calculated gap is 0.2 to 0.4 eV narrower than the measured one"]}, "run_times": ["structure search with the learned potential PET-MAD, 2 runs (72 to 114 atoms): 368 to 508 s each on 16 vCPUs (AMD EPYC).", "r²SCAN relaxation in our DFT code (72 atoms): 101 s on 16 vCPUs (AMD EPYC).", "r²SCAN single point in our DFT code (72 atoms): 259 s on 16 vCPUs (AMD EPYC)."]}